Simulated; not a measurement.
{"material": "amorphous Zr₀.₆Pr₀.₄O₁.₈ on monolayer WSe₂", "family": "amorphous insulators on monolayer channels", "design": {"channel": "WSe2", "host": "Zr", "guest": "Pr", "share": 0.4, "nitrogen": 0}, "what": "one periodic stack of amorphous Zr₀.₆Pr₀.₄O₁.₈ and monolayer WSe₂, with two interfaces", "formula": "Pr16W12Zr24H8O76Se24", "method": "A stack is periodic, with one perfect trigonal prismatic sheet of 12 formula units between the two faces of a film of the insulator. The film was melted and quenched alone by the learned potential PET-MAD, with every mass set to 25 u, and four hydrogens on each face, which extra anions balance (two H₂O in an oxide). Restraints kept it within 21 Å, the anions apart, and each hydrogen on an anion near its face. That potential, with D3's dispersion, laid the sheet on the film and set the stack's height. Then r²SCAN+rVV10 relaxed its atoms for up to about eight steps at Γ, and r²SCAN at one other k-point lined up the sheet and the film's middle by the potentials at their atoms. The insulator's edges are medians over 6 cells of the glass alone, which PET-MAD quenched and r²SCAN relaxed. They are from PBE0 with 1/ε∞ of exact exchange, in one snapshot of PET-MAD's zero-point and 300 K vibrations. The sheet is cut from the 2H crystal, as r²SCAN+rVV10 relaxes that. Its edges are the free sheet's in HSE06, each moved as spin–orbit coupling moves r²SCAN's. The code is our DFT code, but for the crystal, the spin–orbit shifts and the glass's ε∞, which are VASP's.", "check_against_measurements": {"summary": "This method failed its check, against 20 barriers for holes by photoemission on MoS₂ and WS₂ of one or more layers. A change of insulator was 1.31 eV off (root mean square), where 0.5 was allowed and predicting no change gives 1.28. The values were 1.0 eV off, and the worst, one each of TiO₂ and ZnO, 2.5 eV. Three changes of channel on silica were 0.95 eV off, against 0.57. Six conduction edges by internal photoemission were from 0.4 eV too low to 1.4 eV too high. These figures are from before hydrogen was tethered to the anions in the melt. The channel's gap, which the barrier for electrons subtracts, is unchecked, as are the density, the permittivity and the bonds.", "properties": {}}, "known_limit": "Where our DFT code holds a lanthanide's 4f shell in the core, it uses pslibrary's PAW files with an added f projector. That projector was set by agreement with VASP, so a repeat in VASP isn't wholly independent.", "caveats": ["The barriers rest on the dipoles of the film's faces, which the potential and the assumed amount of hydrogen set, and the standard errors leave that out. The potential feels no long-range field, and nothing keeps a film unpolarised. So a stack's barriers are for the film's middle, between faces whose own can differ by 2 eV. An insulator that is grown on a sheet may meet it quite differently, and its screening of the sheet's gap isn't included.", "A stack has a gap if r²SCAN gives it over 0.3 eV at its one k-point. The others are averaged in, and the mean is unsound if they are the majority.", "The learned potential treated Pr as La. DFT has Pr with its 4f shell in the core, so the edges leave out any 4f levels.", "By our own rule, a cell is partly crystallised if its cations' strongest Bragg peak is over half a perfect crystal's. Glassy ones have 0.15 to 0.4 of it, and some lie between.", "The hybrid's gaps of these glasses can miss those of real films by about 2 eV either way. Silica's is 9.9 eV against a measured 8.9 (Afanas'ev and Stesmans, 2000).", "The quick quench leaves defects in some films, such as molecules of water, or silicon with under four anions."], "this_stack": {"electron_barrier_ev": 2.334, "hole_barrier_ev": 1.519, "r2scan_gap_at_one_k_point_ev": 2.231}, "mean_of_all_stacks": {"electron_barrier_ev": 2.228, "hole_barrier_ev": 1.626, "percent_with_a_gap": 100.0}, "partly_crystallised": false, "strongest_bragg_peak_of_the_cations": 0.274, "closest_pair_across_without_hydrogen": {"atoms": "Se–O", "angstrom": 2.97}, "hydrogens_on_no_anion": 0, "oxygens_with_two_or_more_hydrogens": 0, "quench_ps": 13.8, "structure_from_learned_potential": {"lattice_angstrom": [[11.424, 0.0, 0.0], [-5.712, 9.894, 0.0], [0.0, 0.0, 23.585]], "sites_fractional": [["W", 0.1566, 0.6414, 0.0661], ["Se", 0.8224, 0.3067, 0.9989], ["Se", 0.8251, 0.3071, 0.1389], ["W", 0.322, 0.9736, 0.0678], ["Se", 0.9891, 0.6408, 0.9965], ["Se", 0.9929, 0.6413, 0.1385], ["W", 0.1567, 0.1408, 0.0681], ["Se", 0.8229, 0.8059, 0.9989], ["Se", 0.8244, 0.8066, 0.1386], ["W", 0.323, 0.4733, 0.0662], ["Se", 0.9893, 0.1385, 0.9972], ["Se", 0.9912, 0.1417, 0.139], ["W", 0.4891, 0.8062, 0.0681], ["Se", 0.1557, 0.473, 0.9954], ["Se", 0.1571, 0.4753, 0.1357], ["W", 0.4889, 0.3065, 0.0682], ["Se", 0.1557, 0.974, 0.9977], ["Se", 0.156, 0.9736, 0.1389], ["W", 0.6571, 0.64, 0.0683], ["Se", 0.3237, 0.3057, 0.9967], ["Se", 0.3227, 0.3089, 0.1378], ["W", 0.824, 0.9736, 0.0691], ["Se", 0.4917, 0.6412, 0.9969], ["Se", 0.4885, 0.6371, 0.1373], ["W", 0.6562, 0.1393, 0.0694], ["Se", 0.3247, 0.8088, 0.9964], ["Se", 0.3211, 0.8064, 0.1373], ["W", 0.8258, 0.475, 0.0684], ["Se", 0.4908, 0.1404, 0.9981], ["Se", 0.4873, 0.1394, 0.139], ["W", 0.9908, 0.8067, 0.0683], ["Se", 0.6572, 0.4732, 0.9987], ["Se", 0.6582, 0.4736, 0.1379], ["W", 0.9904, 0.3065, 0.0673], ["Se", 0.657, 0.9725, 0.9995], ["Se", 0.656, 0.9717, 0.1394], ["Pr", 0.0006, 0.9392, 0.4477], ["Pr", 0.7591, 0.8917, 0.3313], ["O", 0.1962, 0.6163, 0.8104], ["O", 0.4284, 0.5119, 0.7321], ["O", 0.3129, 0.281, 0.518], ["O", 0.7607, 0.4221, 0.4575], ["O", 0.5643, 0.72, 0.6612], ["O", 0.605, 0.7647, 0.7771], ["O", 0.6821, 0.0377, 0.7728], ["O", 0.4065, 0.1518, 0.4526], ["O", 0.9438, 0.1288, 0.8146], ["Pr", 0.3918, 0.7113, 0.7472], ["O", 0.3872, 0.9639, 0.5166], ["O", 0.2131, 0.2554, 0.8395], ["Pr", 0.0825, 0.4591, 0.3531], ["O", 0.7794, 0.8515, 0.5482], ["O", 0.9909, 0.9518, 0.3244], ["O", 0.2069, 0.8559, 0.7509], ["Zr", 0.7723, 0.5922, 0.4276], ["O", 0.1865, 0.118, 0.3935], ["O", 0.4075, 0.8712, 0.8348], ["Pr", 0.3796, 0.826, 0.5923], ["Zr", 0.6406, 0.6297, 0.7223], ["O", 0.5309, 0.4115, 0.2562], ["O", 0.808, 0.7399, 0.7742], ["Zr", 0.7721, 0.2048, 0.3062], ["O", 0.3807, 0.7308, 0.501], ["Pr", 0.6254, 0.1694, 0.4647], ["O", 0.1341, 0.0186, 0.5379], ["O", 0.7494, 0.2067, 0.3845], ["Zr", 0.7955, 0.925, 0.7874], ["O", 0.8682, 0.912, 0.874], ["O", 0.8915, 0.4125, 0.3006], ["O", 0.2414, 0.3663, 0.3624], ["Zr", 0.9917, 0.7923, 0.7325], ["O", 0.961, 0.0884, 0.6037], ["Zr", 0.0695, 0.418, 0.6427], ["Pr", 0.9857, 0.7746, 0.5798], ["O", 0.8075, 0.7283, 0.6641], ["Zr", 0.1226, 0.1726, 0.3224], ["Zr", 0.5601, 0.0562, 0.8279], ["O", 0.6373, 0.4754, 0.8573], ["O", 0.9951, 0.708, 0.8317], ["O", 0.4034, 0.9124, 0.402], ["O", 0.6662, 0.9859, 0.6102], ["O", 0.7952, 0.2393, 0.532], ["O", 0.9846, 0.5236, 0.6213], ["Zr", 0.3942, 0.5012, 0.639], ["Zr", 0.3669, 0.0403, 0.702], ["O", 0.4546, 0.9101, 0.6937], ["O", 0.5736, 0.1784, 0.6934], ["O", 0.509, 0.7427, 0.3602], ["O", 0.7751, 0.7921, 0.4148], ["O", 0.2091, 0.6959, 0.3128], ["Zr", 0.3181, 0.0338, 0.3823], ["Zr", 0.735, 0.4755, 0.2975], ["Zr", 0.8178, 0.5358, 0.8089], ["O", 0.1506, 0.8622, 0.4075], ["Pr", 0.7568, 0.4194, 0.6637], ["O", 0.9833, 0.1318, 0.4882], ["Pr", 0.9481, 0.4786, 0.5171], ["O", 0.438, 0.2324, 0.3487], ["O", 0.9168, 0.5896, 0.729], ["O", 0.8432, 0.2623, 0.668], ["O", 0.6255, 0.5113, 0.359], ["Zr", 0.6834, 0.0843, 0.6869], ["O", 0.6764, 0.1198, 0.895], ["Pr", 0.3964, 0.3468, 0.4231], ["O", 0.8207, 0.9799, 0.7031], ["Pr", 0.0816, 0.1308, 0.6944], ["O", 0.8408, 0.6345, 0.2508], ["O", 0.4152, 0.7363, 0.2508], ["O", 0.2241, 0.3155, 0.6291], ["O", 0.2066, 0.9823, 0.8614], ["Pr", 0.0341, 0.7768, 0.301], ["O", 0.6401, 0.2598, 0.271], ["O", 0.205, 0.4507, 0.2695], ["Zr", 0.0726, 0.0681, 0.8492], ["O", 0.4723, 0.563, 0.5629], ["O", 0.0685, 0.9103, 0.6658], ["O", 0.6292, 0.9941, 0.2992], ["Zr", 0.1267, 0.2176, 0.5502], ["O", 0.3559, 0.9934, 0.3], ["Zr", 0.8156, 0.0786, 0.5382], ["O", 0.7801, 0.538, 0.573], ["Zr", 0.3443, 0.1053, 0.5411], ["O", 0.924, 0.7161, 0.4834], ["O", 0.5341, 0.2666, 0.5559], ["O", 0.942, 0.1752, 0.3141], ["O", 0.591, 0.5346, 0.4735], ["Pr", 0.582, 0.7481, 0.4762], ["Pr", 0.4478, 0.5489, 0.2921], ["Pr", 0.0416, 0.3673, 0.8101], ["O", 0.3333, 0.0104, 0.6201], ["O", 0.0721, 0.3664, 0.5604], ["Zr", 0.5862, 0.462, 0.5552], ["O", 0.8903, 0.6137, 0.3584], ["O", 0.6543, 0.4656, 0.7499], ["O", 0.5588, 0.468, 0.6444], ["O", 0.3006, 0.1686, 0.7212], ["Zr", 0.4399, 0.8593, 0.3228], ["O", 0.6752, 0.9846, 0.4802], ["O", 0.0878, 0.3464, 0.7211], ["O", 0.6659, 0.7295, 0.2615], ["Zr", 0.1949, 0.7864, 0.8292], ["Zr", 0.4379, 0.2101, 0.2676], ["Pr", 0.4269, 0.3288, 0.7916], ["O", 0.1163, 0.5794, 0.4381], ["O", 0.1539, 0.7349, 0.5415], ["O", 0.8555, 0.3913, 0.8218], ["Zr", 0.2458, 0.7692, 0.4641], ["O", 0.0189, 0.971, 0.7753], ["O", 0.2411, 0.1732, 0.2625], ["Zr", 0.7483, 0.8582, 0.6306], ["O", 0.2702, 0.5885, 0.6515], ["O", 0.457, 0.1415, 0.8057], ["H", 0.4879, 0.7819, 0.2239], ["H", 0.1792, 0.4627, 0.2319], ["H", 0.7257, 0.6971, 0.2475], ["H", 0.2278, 0.6684, 0.2764], ["H", 0.2992, 0.0491, 0.8506], ["H", 0.7429, 0.2072, 0.9081], ["H", 0.638, 0.4856, 0.8979], ["H", 0.8196, 0.9161, 0.9062]]}, "structure_after_r2scan": {"lattice_angstrom": [[11.424, 0.0, 0.0], [-5.712, 9.894, 0.0], [0.0, 0.0, 23.585]], "sites_fractional": [["W", 0.1535, 0.609, 0.0656], ["Se", 0.8201, 0.2742, 0.997], ["Se", 0.8218, 0.2746, 0.1387], ["W", 0.3191, 0.9412, 0.0675], ["Se", 0.9862, 0.6083, 0.9955], ["Se", 0.9893, 0.6084, 0.1382], ["W", 0.1545, 0.1084, 0.0676], ["Se", 0.8197, 0.7727, 0.9965], ["Se", 0.821, 0.7754, 0.1383], ["W", 0.3215, 0.4416, 0.0661], ["Se", 0.9888, 0.1082, 0.9962], ["Se", 0.9872, 0.108, 0.1381], ["W", 0.4867, 0.7745, 0.0671], ["Se", 0.1535, 0.4408, 0.9952], ["Se", 0.1536, 0.4421, 0.1356], ["W", 0.4872, 0.275, 0.0678], ["Se", 0.1525, 0.9407, 0.9968], ["Se", 0.1526, 0.9409, 0.1388], ["W", 0.6542, 0.6084, 0.0679], ["Se", 0.3216, 0.2741, 0.996], ["Se", 0.3206, 0.2763, 0.138], ["W", 0.8206, 0.9407, 0.067], ["Se", 0.4887, 0.6089, 0.996], ["Se", 0.4862, 0.6071, 0.1379], ["W", 0.6537, 0.1085, 0.0678], ["Se", 0.3212, 0.7767, 0.9956], ["Se", 0.3184, 0.7735, 0.1373], ["W", 0.8227, 0.4417, 0.0676], ["Se", 0.4863, 0.1079, 0.9974], ["Se", 0.4855, 0.1075, 0.139], ["W", 0.9864, 0.7738, 0.0675], ["Se", 0.6547, 0.4412, 0.9977], ["Se", 0.6565, 0.4423, 0.1382], ["W", 0.9867, 0.274, 0.0667], ["Se", 0.6535, 0.9424, 0.9965], ["Se", 0.6541, 0.9407, 0.1381], ["Pr", 0.0038, 0.9475, 0.449], ["Pr", 0.7606, 0.9008, 0.3356], ["O", 0.192, 0.6199, 0.8047], ["O", 0.4262, 0.5201, 0.7343], ["O", 0.3305, 0.3041, 0.5219], ["O", 0.7483, 0.4274, 0.4611], ["O", 0.5621, 0.7278, 0.6659], ["O", 0.6066, 0.7795, 0.7808], ["O", 0.6867, 0.0546, 0.7721], ["O", 0.4095, 0.162, 0.4545], ["O", 0.9381, 0.1361, 0.8202], ["Pr", 0.3911, 0.7191, 0.7462], ["O", 0.3905, 0.9738, 0.5177], ["O", 0.2133, 0.2658, 0.8354], ["Pr", 0.0927, 0.4701, 0.3516], ["O", 0.7926, 0.8611, 0.5514], ["O", 0.9919, 0.9607, 0.3305], ["O", 0.1929, 0.8624, 0.7466], ["Zr", 0.7665, 0.5994, 0.4296], ["O", 0.1925, 0.1298, 0.3972], ["O", 0.3983, 0.8724, 0.8325], ["Pr", 0.3686, 0.8291, 0.5944], ["Zr", 0.6389, 0.6419, 0.7277], ["O", 0.5332, 0.4202, 0.2566], ["O", 0.8099, 0.7528, 0.7768], ["Zr", 0.773, 0.2141, 0.3105], ["O", 0.3789, 0.7382, 0.5033], ["Pr", 0.6222, 0.1727, 0.4709], ["O", 0.1386, 0.0359, 0.5361], ["O", 0.7331, 0.2129, 0.3868], ["Zr", 0.7987, 0.941, 0.7875], ["O", 0.8776, 0.9189, 0.8744], ["O", 0.8947, 0.4209, 0.3036], ["O", 0.2471, 0.3779, 0.3626], ["Zr", 0.9817, 0.8022, 0.7283], ["O", 0.9719, 0.1184, 0.6017], ["Zr", 0.0685, 0.4285, 0.6395], ["Pr", 0.9739, 0.7718, 0.5786], ["O", 0.7954, 0.7219, 0.6668], ["Zr", 0.1241, 0.1784, 0.3264], ["Zr", 0.5514, 0.0561, 0.8244], ["O", 0.6291, 0.4683, 0.8546], ["O", 0.9897, 0.7046, 0.8391], ["O", 0.4038, 0.9203, 0.4043], ["O", 0.6683, 0.9903, 0.6101], ["O", 0.8038, 0.2504, 0.5333], ["O", 0.9825, 0.5358, 0.619], ["Zr", 0.3978, 0.5149, 0.6392], ["Zr", 0.3726, 0.0541, 0.7023], ["O", 0.4562, 0.9217, 0.6961], ["O", 0.5765, 0.1902, 0.6881], ["O", 0.5126, 0.753, 0.3655], ["O", 0.7756, 0.8011, 0.4186], ["O", 0.2147, 0.7084, 0.3133], ["Zr", 0.3233, 0.0448, 0.3847], ["Zr", 0.7385, 0.484, 0.2988], ["Zr", 0.8188, 0.5391, 0.8093], ["O", 0.1512, 0.8709, 0.407], ["Pr", 0.7524, 0.4307, 0.6623], ["O", 0.9885, 0.1445, 0.4863], ["Pr", 0.9467, 0.4879, 0.5153], ["O", 0.443, 0.2416, 0.3501], ["O", 0.9162, 0.5996, 0.7303], ["O", 0.8431, 0.2751, 0.6656], ["O", 0.6202, 0.5198, 0.3599], ["Zr", 0.6874, 0.0971, 0.6845], ["O", 0.6581, 0.143, 0.8938], ["Pr", 0.4021, 0.3564, 0.4227], ["O", 0.8213, 0.9886, 0.7021], ["Pr", 0.0834, 0.143, 0.6894], ["O", 0.8485, 0.6412, 0.252], ["O", 0.4331, 0.7503, 0.253], ["O", 0.2243, 0.3333, 0.6272], ["O", 0.2066, 0.9884, 0.8575], ["Pr", 0.0384, 0.7846, 0.3091], ["O", 0.6435, 0.269, 0.2712], ["O", 0.2221, 0.4774, 0.2694], ["Zr", 0.0763, 0.0766, 0.8464], ["O", 0.4868, 0.5903, 0.5656], ["O", 0.042, 0.9172, 0.6603], ["O", 0.6351, 0.0025, 0.3014], ["Zr", 0.1351, 0.2379, 0.5471], ["O", 0.3631, 0.0037, 0.3023], ["Zr", 0.8226, 0.0895, 0.538], ["O", 0.7727, 0.5452, 0.5728], ["Zr", 0.3452, 0.1124, 0.5432], ["O", 0.9257, 0.7206, 0.4825], ["O", 0.5384, 0.2686, 0.5576], ["O", 0.9478, 0.1906, 0.321], ["O", 0.5838, 0.5432, 0.4738], ["Pr", 0.5826, 0.7559, 0.4797], ["Pr", 0.458, 0.5628, 0.2962], ["Pr", 0.0446, 0.3745, 0.8072], ["O", 0.3234, 0.0116, 0.6213], ["O", 0.082, 0.3893, 0.5563], ["Zr", 0.5768, 0.4616, 0.5544], ["O", 0.8842, 0.6168, 0.3614], ["O", 0.6541, 0.4757, 0.7486], ["O", 0.5442, 0.4599, 0.6425], ["O", 0.2997, 0.1799, 0.7164], ["Zr", 0.4453, 0.8704, 0.3254], ["O", 0.6779, 0.9922, 0.482], ["O", 0.0811, 0.3489, 0.7175], ["O", 0.6758, 0.7436, 0.2637], ["Zr", 0.185, 0.7878, 0.8237], ["Zr", 0.4405, 0.2187, 0.2695], ["Pr", 0.4253, 0.3349, 0.7872], ["O", 0.117, 0.5859, 0.4377], ["O", 0.1526, 0.7443, 0.5421], ["O", 0.8544, 0.3937, 0.8233], ["Zr", 0.2461, 0.7755, 0.4655], ["O", 0.0183, 0.9855, 0.772], ["O", 0.2408, 0.176, 0.2661], ["Zr", 0.7452, 0.8608, 0.6319], ["O", 0.2696, 0.602, 0.6522], ["O", 0.4488, 0.1372, 0.7947], ["H", 0.5182, 0.8006, 0.2331], ["H", 0.2043, 0.502, 0.2327], ["H", 0.7376, 0.7116, 0.2521], ["H", 0.2335, 0.681, 0.277], ["H", 0.2964, 0.0504, 0.8417], ["H", 0.7378, 0.2294, 0.8849], ["H", 0.6272, 0.4639, 0.8955], ["H", 0.831, 0.9379, 0.9039]]}, "definitions": "The barrier for holes is the channel's valence edge less the insulator's, and that for electrons is the insulator's conduction edge less the channel's. By our own rule, the glass's valence edge passes over one filled level for every 20 anions, which in oxides usually puts it 0.2 to 0.7 eV under the highest, and with nitrogen can put it further. Its conduction edge passes over up to as many empty levels that are spread over fewer than ten atoms.", "run_times": ["r²SCAN and HSE06 on the channel in our DFT code, 2 runs (3 to 12 atoms): 24 to 45 s each on 16 vCPUs (AMD EPYC, Intel Xeon).", "melt, quench and vibrations of the glass with PET-MAD, 6 runs (98 atoms): 1,494 to 2,670 s each on 4 vCPUs (AMD EPYC).", "r²SCAN relaxation of the glass in our DFT code, 6 runs (98 atoms): 124 to 771 s each on 16 vCPUs (AMD EPYC, Intel Xeon).", "levels of the glass in our DFT code, once with HSE06 and twice with dielectric-dependent PBE0, 6 runs (98 atoms): 216 to 422 s each on 16 vCPUs (AMD EPYC, Intel Xeon).", "melt and quench of the film with PET-MAD, 16 runs (124 atoms): 1,286 to 2,872 s each on 4 vCPUs (AMD EPYC, Intel Xeon).", "relaxation of the sheet on the film with PET-MAD and D3, 16 runs (160 atoms): 384 to 839 s each on 4 vCPUs (AMD EPYC).", "r²SCAN+rVV10 relaxation of the stack in our DFT code, 16 runs (160 atoms): 88 to 340 s each on 16 vCPUs (AMD EPYC, Intel Xeon)."]}